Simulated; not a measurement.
{"formula": "CuZn4(TeO3)4Cl2", "space_group": "P-1", "property": "band gap", "method": {"name": "HSE06, without phonons or spin–orbit coupling, but for the values that name the coupling", "program": "dft", "known_error": "In our tests on nine magnetic oxides of copper, HSE06's gap was always wider than the measured one, by 1.4 eV on average."}, "notes": ["Whether the gap is direct is judged in the zone of the magnetic cell, which is twice as large as the crystal's primitive cell and folds its bands.", "Excitations within a partly filled d shell can absorb light far below this gap.", "That is with the moments along c, and is only an estimate, since a magnet's band edges may be other states in the two methods.", "The remaining notes are on the crystal's structure and ground state.", "r²SCAN can choose the wrong magnetic order, or give one to a crystal that really has none."], "values": {"band_gap_eV": 3.78, "gap_type": "indirect", "least_direct_gap_eV": 3.84, "band_gap_with_spin_orbit_eV": 3.77, "sizes_of_the_largest_moments_within_atomic_spheres_μB": {"Cu": 0.74}}, "structure": {"cell": {"a": 5.207, "b": 8.276, "c": 9.524, "alpha": 101.7, "beta": 102.95, "gamma": 103.5}, "sites": [["Cu", "1a", 0, 0, 0], ["Zn", "2i", 0.0535, 0.9039, 0.3291], ["Zn", "2i", 0.4942, 0.6415, 0.3798], ["Te", "2i", 0.0872, 0.7135, 0.5959], ["Te", "2i", 0.4487, 0.8066, 0.0698], ["Cl", "2i", 0.2238, 0.4003, 0.1679], ["O", "2i", 0.1398, 0.141, 0.4367], ["O", "2i", 0.2059, 0.9094, 0.1522], ["O", "2i", 0.2348, 0.4678, 0.5268], ["O", "2i", 0.2336, 0.7625, 0.4362], ["O", "2i", 0.2689, 0.9851, 0.8968], ["O", "2i", 0.3488, 0.2242, 0.7514]], "relaxed_in": "r²SCAN", "starting_structure": "a calculated one from the Open Quantum Materials Database"}, "ground_state": {"method": "r²SCAN", "program": "dft", "energy_above_hull_meV_per_atom": 0, "band_gap_eV": 1.81, "band_gap_with_spin_orbit_eV": 1.81, "magnetic_order": "antiferromagnetic"}, "notes_on_the_results": {"notes": ["The gap with spin–orbit coupling is HSE06's, less the 0.01 eV that the coupling takes from the gap in r²SCAN on this structure."]}, "run_times": {"this_property": ["HSE06 single point with band energies (46 atoms, 12 k-points, bands at 6 k-points, spin-polarised): 2.3 min on 32 vCPUs (Intel Xeon)."]}}